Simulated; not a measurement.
{"formula": "CaSF", "space_group": "I4/mmm", "property": "refractive index and optical absorption", "method": {"name": "r²SCAN by independent particles, moved to HSE06's gap, without excitons, local fields, phonons or spin–orbit coupling", "program": "dft", "known_error": "In our tests on 54 crystals with direct gaps over 1.2 eV, it missed the refractive index measured below the gap by 3% on average, while Abbe numbers were about a quarter too high, and absorption near the edge was often only half the measured."}, "notes": ["Local fields, which are strong in a molecule or a molecular ion, would lower the index most along its bonds, and can halve the birefringence.", "The onsets share the error of HSE06's gap. In our tests on 150 semiconductors to which it gave 1 to 4 eV, HSE06 missed the measured gap by 0.3 eV on average, and was up to about 1 eV too narrow in ionic ones.", "Coordinates of k are in the reciprocal axes of the conventional cell.", "The remaining notes are on the crystal's structure and ground state.", "The gap in r²SCAN is typically 20 to 30% too narrow, by our tests."], "values": {"refractive_index_at_long_wavelengths": 1.9, "electronic_permittivity": 3.61, "refractive_index_at_589_nm": 1.94, "refractive_index_at_589_nm_by_polarisation": {"across c": 1.88, "along c": 2.06}, "birefringence_at_long_wavelengths": 0.166, "birefringence_at_589_nm": 0.179, "abbe_number": 30, "onset_of_direct_absorption_at_1_per_μm_eV": 3.95, "onset_above_band_gap_eV": 0.8, "onset_of_direct_absorption_at_10_per_μm_eV": 6.1, "direct_absorption_at_589_nm_per_μm": 0, "efficiency_of_an_ideal_solar_cell_0.5_μm_thick_by_direct_absorption_percent": 1.0}, "structure": {"cell": {"a": 3.821, "c": 14.526}, "sites": [["Ca", "4e", 0, 0, 0.1565], ["S", "4e", 0, 0, 0.428], ["F", "4d", 0, 0.5, 0.25]], "relaxed_in": "r²SCAN", "starting_structure": "a guess, made by putting other elements into another crystal's structure, and relaxing or resizing it with learned potentials"}, "ground_state": {"method": "r²SCAN", "program": "dft", "energy_above_hull_meV_per_atom": 56, "magnetic_order": "none"}, "notes_on_the_results": {"notes": ["Every transition is moved up by 0.86 eV, which makes the least direct gap 3.14 eV, as in HSE06. That is also its band gap.", "The transition across r²SCAN's least direct gap, at the zone-boundary point k = (0, 0, 1), is weak: its Kane energy 2|p|²/m is 0.17 eV, as a mean over polarisations (0.25 across c and 0.00 along c). That is summed over the 2 transitions within about 0.03 eV of the lowest. No transition at that point up to 3.0 eV higher has a mean Kane energy of 1 eV.", "Direct absorption that is under 1 per μm, but can still matter in a thick piece, begins at the least direct gap of 3.14 eV.", "Some polarisation reaches 1 per μm at 3.92 eV, and at 4.17 eV all of them do, a spread of 0.26 eV. By axis, it is first reached at 3.92 eV across c and 4.17 eV along c.", "Up to 10 eV, the mean ε₂, smoothed by 0.1 eV, has a peak of 15 at 8.0 eV.", "Sunlight (AM1.5G) offers 1.2 mA/cm² above the band gap of 3.14 eV, of which a film 500 nm thick on a mirror, with no reflection at its front, absorbs 0.4. With only the radiative loss of a perfect absorber with that gap, a film's efficiency would be 1.0%.", "The remaining notes are on the crystal's structure and ground state.", "The crystal's relaxation began in space group C2/m with 6 atoms in the primitive cell, and ended within 0.03 Å of the higher symmetry of space group I4/mmm."]}, "run_times": {"this_property": ["HSE06 single point with band energies (6 atoms, 108 k-points, bands at 2 k-points): 9 s on 16 vCPUs (AMD EPYC).", "r²SCAN single point with independent-particle optics (6 atoms, 144 k-points, 55 bands, k·p interpolation between the k-points): 34 s on 4 vCPUs (Intel Xeon).", "r²SCAN single point with independent-particle optics (6 atoms, 144 k-points, 1 k-point for the optics, 20 empty bands): 10 s on 4 vCPUs (Intel Xeon).", "Together these used 5.3 vCPU-minutes."]}}